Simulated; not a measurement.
{"formula": "NaTlNpF6", "space_group": "P-31c", "property": "band gap", "method": {"name": "HSE06, without phonons or spin–orbit coupling", "program": "dft", "known_error": "We have no test on such magnets, and in our tests on four magnetic dioxides of actinides HSE06 missed the measured gap by 0.3 eV on average."}, "notes": ["Whether the gap is direct is judged in the zone of the magnetic cell, which is twice as large as the crystal's primitive cell and folds its bands.", "Spin–orbit coupling, which is left out, splits a partly filled f shell, and may change this gap markedly.", "The remaining notes are on the crystal's structure and ground state.", "A partly filled 5f shell has several states in r²SCAN, and a calculation can end in one that is up to 0.1 eV per atom above the lowest, with another gap and another ranking of the magnetic orders.", "The ground state's moments on neptunium are the spins alone, without the orbital moments that spin–orbit coupling brings. The real moments on neptunium, and their order, may be quite different, or they may vanish.", "r²SCAN puts the filled 5f levels of neptunium too high and the empty ones too low, so the real gap may be much wider than r²SCAN's, as it was by 1.5 to 2 eV in our tests of three dioxides.", "r²SCAN can choose the wrong magnetic order, or give one to a crystal that really has none."], "caution": "Some of these results are doubtful; see the notes after them.", "values": {"band_gap_eV": 4.16, "gap_type": "direct", "least_direct_gap_eV": 4.16, "band_gap_with_spin_orbit_eV": null}, "structure": {"cell": {"a": 6.058, "c": 11.343}, "sites": [["Na", "2c", "1/3", "2/3", 0.25], ["Tl", "2b", 0, 0, 0], ["Np", "2d", "2/3", "1/3", 0.25], ["F", "12i", 0.017, 0.3803, 0.6471]], "relaxed_in": "r²SCAN", "starting_structure": "a calculated one from the Alexandria database"}, "ground_state": {"method": "r²SCAN", "program": "dft", "energy_above_hull_meV_per_atom": 64, "band_gap_eV": 2.03, "band_gap_with_spin_orbit_eV": 1.92, "magnetic_order": "antiferromagnetic"}, "notes_on_the_results": {"notes": ["HSE06's state is the lower of two that were found with the d or f orbitals filled differently, by 17 meV per atom.", "HSE06 with spin–orbit coupling isn't set up here for magnets. The change that the coupling makes in r²SCAN would leave a gap of 4.05 eV, but what it does to this partly filled shell there needn't hold in HSE06.", "The remaining notes are on the crystal's structure and ground state.", "The ground state's band edges weren't searched for again with spin–orbit coupling, so its gap with that may be too wide."]}, "run_times": {"this_property": ["HSE06 single point with band energies, 2 runs (36 atoms, 12 k-points, bands at 8 k-points, spin-polarised): 12 to 17 min each on 32 vCPUs (Intel Xeon).", "PBEsol+U single point, 2 runs (36 atoms, 4 k-points, spin-polarised): 42 s to 2.2 min each on 4 vCPUs (Intel Xeon).", "PBEsol+U search for the lowest filling of the orbitals (36 atoms, 4 k-points, spin-polarised, light settings): 14 min on 4 vCPUs (Intel Xeon).", "Together these used 16 vCPU-hours."]}}